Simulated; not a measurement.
{"formula": "PrMnSi2", "space_group": "Cmcm", "property": "altermagnetism and spin splitting", "method": {"name": "r²SCAN", "program": "our DFT code", "known_error": "Its classing of a given order agreed with a second analysis for all 137 antiferromagnets in our tests, so it is as sure as the calculated order and structure."}, "notes": ["The class leaves out the moments of the 4f electrons that are held in the core, and so holds only while those have no order of their own.", "The remaining notes are on the crystal's structure and ground state.", "Pr is calculated as trivalent, with its 4f electrons held in the core, so their moment and levels are left out. Its PAW file is pslibrary's, regenerated with an added f projector that was set by agreement with VASP.", "r²SCAN can give a metal moments that are too large, or that the real one lacks, and can choose the wrong order."], "caution": "The crystal's structure or ground state is in some doubt; see the notes after the results.", "structure": {"cell": {"a": 4.197, "b": 17.581, "c": 4.095}, "sites": [["Pr", "4c", 0, 0.1001, 0.25], ["Mn", "4c", 0, 0.7507, 0.25], ["Si", "4c", 0, 0.3271, 0.25], ["Si", "4c", 0, 0.4654, 0.25]], "relaxed_in": "r²SCAN", "starting_structure": "a calculated one from the Materials Project"}, "values": {"is_altermagnet_without_4f_moments": false, "largest_spin_moment_within_a_sphere_without_4f_moments_μB": 3.31}, "ground_state": {"method": "r²SCAN", "program": "our DFT code", "energy_above_hull_meV_per_atom": 0, "magnetic_order_without_4f_moments": "antiferromagnetic"}, "notes_on_the_results": {"notes": ["In the calculated order, spins are opposed in half of the Mn–Mn pairs at 2.93 Å and in none at 4.10 Å. The real crystal's pattern can be another.", "It isn't an altermagnet, since a translation takes one spin's atoms to the other's, which makes the two spins' bands the same at every k-point. None of the orders that were searched is one.", "The remaining notes are on the crystal's structure and ground state.", "Learned potentials relaxed some other structures of this formula and put them higher, and DFT didn't calculate them, so one may still be lower.", "In its magnetic order, a distortion shifts atoms by up to 0.04 Å, which is averaged out in the structure that is given."]}}